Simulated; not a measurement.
{"formula": "Ba2Pt2Sb", "space_group": "C2/c", "property": "Mössbauer parameters", "of": {"nucleus": "121Sb"}, "method": {"name": "r²SCAN+rVV10", "program": "dft", "known_error": "In our tests its isomer shifts missed 16 measured ones by 0.5 mm/s on average, and its quadrupole couplings missed 83 measured ones of various elements, three of them Sb's, by 10% in the median."}, "notes": ["The parameters are for atoms at rest. Velocities are for the γ ray of 37.13 keV. The coupling is eQVzz, for the ground level's tabulated quadrupole moment Q of −543 mb (Stone, IAEA, INDC(NDS)-0833, 2021).", "The isomer shift is against InSb, from the density at the nucleus by a straight line that is fitted to the measured shifts of 16 sites. In our tests that line put InSb itself at +0.47 mm/s, and not at zero. How well it ranks similar crystals hasn't been tested.", "Spin–orbit coupling is left out, which can move the gradients at and beside Pt and Sb. In our tests it moved some heavy elements' by next to nothing, and Bi's in Bi₂Se₃ by over half."], "structure": {"cell": {"a": 10.392, "b": 6.147, "c": 8.653, "beta": 103.8}, "sites": [["Ba", "8f", 0.1465, 0.1399, 0.1486], ["Pt", "8f", 0.1376, 0.3712, 0.4895], ["Sb", "4e", 0, 0.6375, 0.25]], "relaxed_in": "r²SCAN+rVV10", "starting_structure": "a calculated one from the Alexandria database"}, "values": {"sites": {"Sb": {"isomer_shift_mm_per_s": 0.97, "quadrupole_coupling_mm_per_s": -7.5, "Vzz_1e21_V_per_m2": 17.1, "asymmetry": 0.6, "Vzz_axis": "towards a neighbouring Pt"}}}, "ground_state": {"method": "r²SCAN+rVV10", "program": "dft", "energy_above_hull_meV_per_atom": 87, "magnetic_order": "none"}, "notes_on_the_results": {"notes": ["By Löwdin's projections, Sb's valence shell holds 1.52 s and 3.53 p electrons, of which the p orbital along the axis of Vzz holds 1.10 electrons, and the two across it 1.21 each on average. These counts move charge from anions to cations, so they compare only between sites with like neighbours, and to about 0.03 electron. In our tests an imbalance of under 0.2 electron followed the gradient poorly. In a few test crystals an s electron was worth about −19 mm/s of shift, and a p electron +1."]}, "run_times": {"this_property": ["r²SCAN+rVV10 single point with electric field gradients, 2 runs (10 atoms): 27 s (726 k-points) and 46 s (1,568 k-points) on 16 vCPUs (AMD EPYC).", "r²SCAN+rVV10 single point (10 atoms, 320 k-points): 22 s on 16 vCPUs (AMD EPYC).", "Together these used 25 vCPU-minutes."]}}